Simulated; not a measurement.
{"formula": "YAgTeS", "space_group": "R-3m", "property": "lattice thermal conductivity", "of": {"temperature_K": 600}, "method": {"name": "the phonons' Boltzmann equation with three-phonon, four-phonon and isotope scattering, and wave-like tunnelling between branches, on forces from r²SCAN+rVV10", "program": "The DFT code, phono3py 4.13 and FourPhonon 1.3, with our own scripts for the force constants", "known_error": "In our tests near 300 K, some in PBEsol, crystals that were too anharmonic for this method or had imaginary modes came out at 0.3 to 4 times the measured value."}, "notes": ["Te and S are ordered here on sites with like surroundings, over which a real sample may mix them at random. The conductivity is the ordered model's. Scattering by disorder is left out, so the disordered alloy's may be several times lower, above all where it mixes unlike masses.", "Wavevectors q are in the reciprocal axes of the conventional cell.", "The values leave out spin–orbit coupling.", "The remaining notes are on the crystal's structure and ground state.", "r²SCAN+rVV10 puts Cu's and Ag's filled d levels too high, so such a compound's gap is typically 0.6 to 1.1 eV too narrow, and can close.", "With spin–orbit coupling a gap in r²SCAN+rVV10 is usually too narrow, so it needn't be nearer the real one than the gap without."], "caution": "Some of these results are doubtful; see the notes after them.", "values": {"conductivity_W_per_m_K": null}, "structure": {"cell": {"a": 4.49, "c": 34.896}, "sites": [["Ag", "6c", 0, 0, 0.1886], ["Y", "6c", 0, 0, 0.3836], ["Te", "6c", 0, 0, 0.1076], ["S", "6c", 0, 0, 0.3039]], "relaxed_in": "r²SCAN+rVV10", "starting_structure": "a calculated one from the Alexandria database"}, "ground_state": {"method": "r²SCAN+rVV10", "program": "dft", "energy_above_hull_meV_per_atom": 28, "magnetic_order": "none"}, "notes_on_the_results": {"notes": ["The conductivity isn't settled, since in displacements as large as thermal motion's at 600 K the cubic forces are 32.2% of the harmonic ones, and we trust force constants of the lattice at rest only up to 30%. The fitted force constants give no imaginary phonon.", "Its phonons' widths are on average 20.6% of their frequencies, counting none as over 100%, where we trust this perturbation theory only up to 8%. Without four-phonon scattering, whose calculated rates are unsure once they are so high, the mean width would be 13.3%. The solution itself came to 0.41 W/(m K), as a mean over directions. That and the figures below may be far off, and count as no values. In our tests, crystals that were too anharmonic mostly came out at 0.4 to 0.9 times their measured conductivities, but CuI at 4 times. The force constants were fitted to the forces in 108 randomly displaced supercells, with Born charges found by perturbation theory with r²SCAN.", "By direction, the solution came to 0.41 W/(m K) in the plane of a and b, and 0.40 along c.", "The heat capacity is 1.61 MJ/(m³ K). In displacements as large as classical thermal motion's, the cubic forces are 32% of the harmonic ones. The strongest bonds set that figure, which says little of a loosely held atom. Over all the modes, most of which carry little heat, the phonons' widths are on average 20.6% of their frequencies, and would be 13.3% without four-phonon scattering. Four-phonon collisions make 29% of the scattering of those that carry the heat.", "Half of the heat is carried by phonons below 41 cm⁻¹, and nine tenths below 236, in a spectrum that reaches 310 and whose widest gap runs from 184 to 214. Half is carried by free paths of over 1.2 nm, in modes that hold 2.1% of the heat capacity. Half is carried by phonons that are faster than 1.6 km/s, and half by those that live longer than 0.80 ps. These medians follow whichever modes still carry the heat, so more scattering can raise them.", "By frequency, in steps of 50 cm⁻¹ from zero, the shares of the heat are 54, 13, 9, 8, 9 and 5%, with 2% above 300. By branch, counted from the lowest at each wavevector, the first 6 carry 15, 16, 20, 2, 2 and 1%, and the other 18 together 43%.", "These are the 8 modes with the largest shares of the heat on this mesh of 1,521 wavevectors, each with its number of equivalent wavevectors, its frequency, speed and lifetime, and their joint share: branch 3 at q = (0, 0, 1/3), ×2, 13 cm⁻¹, 4.2 km/s, 25 ps, 4.5%; branch 3 at q = (1/13, 0, 0), ×6, 25 cm⁻¹, 3.5 km/s, 4.3 ps, 4.1%; branch 1 at q = (1/13, 0, 0), ×6, 10 cm⁻¹, 1.5 km/s, 17 ps, 2.9%; branch 3 at q = (1/13, 0, 1/3), ×6, 28 cm⁻¹, 3.6 km/s, 2.9 ps, 2.5%; branch 1 at q = (1/13, 0, 1/3), ×6, 13 cm⁻¹, 1.7 km/s, 11 ps, 2.2%; branch 3 at q = (0, 1/13, 1/3), ×6, 29 cm⁻¹, 3.6 km/s, 2.5 ps, 2.1%; branch 3 at q = (0, 0, 2/3), ×2, 26 cm⁻¹, 4.0 km/s, 9.6 ps, 1.8%; branch 2 at q = (1/13, 0, 1/3), ×6, 15 cm⁻¹, 2.0 km/s, 6.5 ps, 1.8%. The modes nearest Γ also stand for the longer waves that the mesh misses, so their shares, and those of the lowest frequencies, depend on the mesh. The four-phonon rates are sampled at random, so the lifetime and share of a mode that is scattered mostly that way can be far off.", "It would be 28% higher without four-phonon scattering, the same with one isotope of each element, and 1% lower by relaxation times, which treat every collision as resisting the flow. Tunnelling between modes gives 45% of it, or 0.18 W/(m K), which is left out of the shares of the heat above. Our own correction for the longest sound waves, which phono3py's mesh samples poorly, gives 4% of the conductivity. In grains of 100 nm, whose walls scatter every phonon, it is 0.39 W/(m K), or 95% as much. That includes 0.18 W/(m K) of tunnelling, which was calculated again with the walls' scattering added to the modes' widths. Of the heat in those grains, tunnelling aside, half is carried below 47 cm⁻¹ and nine tenths below 239, and the lowest three branches carry 48%. With tunnelling, the conductivity within such a grain is 0.40 W/(m K) along a, 0.40 along b and 0.37 along c. Tunnelling isn't calculated again for the mean values without four-phonon scattering and with one isotope of each element, but is held at 0.18 W/(m K).", "By the fitted force constants, the lowest optical mode at Γ is 47 cm⁻¹, moving the atoms mostly perpendicular to c, with 48% of its kinetic energy on Te and 43% on Ag; and the lowest mode of the waves that double the cell, at q = (0, 0, 3/2), is 26 cm⁻¹, moving the atoms mostly perpendicular to c, with 36% of its kinetic energy on Y, 34% on Te, 17% on Ag and 12% on S. Under 40 cm⁻¹ the fit can be off by tens of cm⁻¹, and can hide a weak instability. A mode can be low because its atoms are heavy, so these shares needn't show which atom is held most loosely.", "At 600 K its phonons are strongly damped. Heat then also shifts their frequencies, which is left out, and can change the value by a third or more.", "A separate calculation of its harmonic spectrum, by frozen waves, found no imaginary mode at its own wavevectors."]}, "run_times": {"this_property": ["Drawing of randomly displaced supercells: 1 s on 4 vCPUs (AMD EPYC).", "r²SCAN+rVV10 single point, 112 runs: from 8 s (32 atoms, 8 k-points) to 28 s (40 atoms, 20 k-points) on 16 vCPUs (AMD EPYC), summing to 23 min.", "r²SCAN DFPT permittivity and Born charges with their ground state (8 atoms, 100 k-points, further k-points of its own for the field's response): 24 s on 16 vCPUs (AMD EPYC).", "phono3py and FourPhonon, phonon Boltzmann transport with three-phonon scattering and randomly sampled four-phonon processes, after a fit of force constants to given forces (8 atoms, 1,521 three-phonon q-points): 3.0 min on 16 vCPUs (AMD EPYC).", "Together these used 7.0 vCPU-hours."]}}